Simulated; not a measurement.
{"formula": "Sc4NiRu3", "space_group": "P4/mmm", "property": "Bader charges", "method": {"name": "r²SCAN, with Bader's analysis of the density", "program": "our DFT code", "known_error": "In our tests on over 100 crystals, our DFT code's and VASP's mean charges of an element differed by 0.01 e in the median, and by about 0.3 e at most, in perchlorates, where our DFT code's match a calculation with all the electrons."}, "notes": ["Sites are numbered by element in the order of the structure's list, and are given only where an element's atoms differ by 0.05 e or more.", "A Bader charge is not an oxidation state: in a salt it's usually smaller, and in an alloy it also counts how the atoms share the space.", "Our own script averages the atoms' charges, and gives any maximum of the density on a bond between two like atoms of a non-metal or metalloid to those atoms.", "Electrons between the atoms, as in an electride, count as an atom's unless the density has a maximum there."], "caution": "The crystal's structure or ground state is in some doubt; see the notes after the results.", "values": {"mean_charges_e": {"Sc": 1.48, "Ni": -1.14, "Ru": -1.59}, "charges_of_unlike_sites_e": {"Ru1": -1.61, "Ru2": -1.65, "Ru3": -1.52}, "mean_basin_volumes_Å3": {"Sc": 10.2, "Ni": 18.9, "Ru": 23.1}}, "structure": {"cell": {"a": 4.497, "c": 6.368}, "sites": [["Sc", "4i", 0, 0.5, 0.2516], ["Ni", "1a", 0, 0, 0], ["Ru", "1b", 0, 0, 0.5], ["Ru", "1c", 0.5, 0.5, 0], ["Ru", "1d", 0.5, 0.5, 0.5]], "relaxed_in": "r²SCAN", "starting_structure": "a calculated one from the Alexandria database"}, "ground_state": {"method": "r²SCAN", "program": "our DFT code", "energy_above_hull_meV_per_atom": 0, "magnetic_order": "antiferromagnetic"}, "notes_on_the_results": {"notes": ["The remaining notes are on the crystal's structure and ground state.", "DFT often gives a metal weak moments that the real one lacks, so this one's may not be real."]}, "run_times": {"this_property": ["Our DFT code, r²SCAN single point with Bader charges (16 atoms, 320 k-points, spin-polarised): 36 s on 16 vCPUs (AMD EPYC)."]}}